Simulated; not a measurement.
{"formula": "Ta6GaAl", "space_group": "R-3", "property": "orbital make-up of the electronic states", "method": {"name": "r²SCAN, with Löwdin's projections of the states", "program": "our DFT code", "known_error": "In our tests on 61 crystals, our DFT code and VASP agreed within 0.05 eV on a centre and 1 point on a share nine times in ten, but another choice of orbitals often changes a share by 10 to 60% of itself, and typically moves a centre by 0.1 eV, or by 0.3 for an early metal's d and 0.7 for a metal's p."}, "notes": ["Our DFT code projects the states on free atoms' orbitals, made orthogonal by Löwdin's method, and our own script averages over energy, so counts and shares are approximate.", "A shell's centre is the mean energy of the middle 80% of its filled states, over all its element's atoms, and its marks are the means around their 10% and 90% points. Its count includes its share of the bonds, so a formally empty shell has one too.", "Energies are from the Fermi level, and states are counted down to −17 eV. A shell may have gaps between its marks, so its centre is a mean and needn't be a level. Weight in a distant band can pull a mark far out, and the centre too.", "Densities of states are of both spins, and are converged to about 5%, except beside narrow peaks and in dips. Those at the Fermi level are averaged over about 0.1 eV, so beside a steep edge they take in its tail.", "The rest of the states lies in shells that aren't named, such as most elements' outer s, or in no orbital, as between the atoms. Most metals' empty p shells aren't projected on, so their neighbours' counts and shares take in part of that weight.", "These states are calculated without spin–orbit coupling, which would split Ta 5d."], "structure": {"cell": {"a": 7.372, "c": 8.809}, "sites": [["Ta", "18f", 0.0059, 0.2582, 0.2451], ["Ga", "3a", 0, 0, 0], ["Al", "3b", 0, 0, 0.5]], "relaxed_in": "r²SCAN", "starting_structure": "a calculated one from the Alexandria database"}, "values": {"filled_shells": {"Ta 5d": {"electrons_per_atom": 4.0, "centre_eV": -2.01, "lower_mark_eV": -4.5, "upper_mark_eV": -0.4}, "Ga 4s": {"electrons_per_atom": 1.1, "centre_eV": -7.33, "lower_mark_eV": -8.6, "upper_mark_eV": -3.6}, "Ga 4p": {"electrons_per_atom": 2.5, "centre_eV": -3.02, "lower_mark_eV": -5.5, "upper_mark_eV": -0.8}, "Al 3p": {"electrons_per_atom": 2.4, "centre_eV": -2.95, "lower_mark_eV": -5.4, "upper_mark_eV": -0.9}}, "states_at_the_fermi_level_per_eV_per_atom": 1.02, "mean_states_per_eV_per_atom_in_ranges_from_the_fermi_level": {"−1.5 to 0 eV": 0.87, "−0.3 to 0 eV": 0.99, "0 to 0.3 eV": 1.18, "0 to 1.5 eV": 0.52}, "shares_at_the_fermi_level_percent": {"Ta 5d": 82, "Ga 4p": 4, "Al 3p": 4, "the rest": 10}, "states_at_the_fermi_level_per_eV_per_atom_of_its_element": {"Ta 5d": 1.11, "Ga 4s": 0.037, "Ga 4p": 0.34, "Al 3p": 0.32}}, "ground_state": {"method": "r²SCAN", "program": "our DFT code", "energy_above_hull_meV_per_atom": 85, "magnetic_order": "none"}, "notes_on_the_results": {"notes": ["Within 1.5 eV of the Fermi level the density of states, per eV and atom and averaged over about 0.1 eV, is highest (1.29) at −0.55 eV. It stays above half of that from −0.78 to +0.38 eV. Within 1.5 eV of the Fermi level it is lowest (0.23) at +0.80 eV."]}, "run_times": {"this_property": ["Our DFT code, r²SCAN single point with density of states (8 atoms, 7×7×7 k-mesh, 13×13×13 k-mesh for the density of states): 16 s on 16 vCPUs (AMD EPYC)."]}}